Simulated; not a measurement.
{"formula": "LaNiCu2", "space_group": "Cmcm", "property": "Bader charges", "method": {"name": "r²SCAN, with Bader's analysis of the density", "program": "our DFT code", "known_error": "In our tests on over 100 crystals, our DFT code's and VASP's mean charges of an element differed by 0.01 e in the median, and by about 0.3 e at most, in perchlorates, where our DFT code's match a calculation with all the electrons."}, "notes": ["A Bader charge is not an oxidation state: in a salt it's usually smaller, and in an alloy it also counts how the atoms share the space.", "Our own script averages the atoms' charges, and gives any maximum of the density on a bond between two like atoms of a non-metal or metalloid to those atoms.", "Electrons between the atoms, as in an electride, count as an atom's unless the density has a maximum there."], "caution": "The crystal's structure or ground state is in some doubt; see the notes after the results.", "values": {"mean_charges_e": {"La": 1.36, "Ni": -0.51, "Cu": -0.43}, "mean_basin_volumes_Å3": {"La": 21.8, "Ni": 14.4, "Cu": 16.4}}, "structure": {"cell": {"a": 4.04, "b": 9.778, "c": 6.998}, "sites": [["La", "4c", 0, 0.0599, 0.25], ["Ni", "4c", 0, 0.7884, 0.25], ["Cu", "8f", 0, 0.3295, 0.0621]], "relaxed_in": "r²SCAN", "starting_structure": "a calculated one from the Alexandria database"}, "ground_state": {"method": "r²SCAN", "program": "our DFT code", "energy_above_hull_meV_per_atom": 31, "magnetic_order": "none"}, "notes_on_the_results": {"notes": ["The remaining notes are on the crystal's structure and ground state.", "Another structure of this formula, one from Alexandria in space group P-1, lies 9 meV per atom below the crystal."]}, "run_times": {"this_property": ["Our DFT code, r²SCAN single point with Bader charges (8 atoms, 640 k-points): 77 s on 4 vCPUs (Intel Xeon)."]}}